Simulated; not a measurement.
{"formula": "Sc3Cu4Si4", "space_group": "Immm", "property": "phonon-limited electrical resistivity", "method": {"name": "Harmonic phonons and their coupling to the electrons by linear response in r²SCAN, without spin–orbit coupling, and then the Boltzmann equation, whose result our own script scales to the converged plasma energy", "program": "dft", "known_error": "In our tests it gave 0.35 to 1.6 times the measured resistivities of 37 compounds, and typically 0.85 times."}, "notes": ["The mesh of phonons stands for a supercell 12 Å wide. The electrons' smearing of 0.4 eV, with which the phonons were calculated, can hide a weak charge-density wave. For the sums over the Fermi surface, the phonons and their coupling were interpolated onto a much denser mesh.", "The resistivity that is given without an axis is the inverse of the conductivity's mean over directions, the mean free path is a mean too, and the plasma energy a root mean square.", "In our tests on 20 superconductors, λ in r²SCAN was typically 1.5 times the value inferred from experiment."], "caution": "Some of these results are doubtful; see the notes after them.", "structure": {"cell": {"a": 3.941, "b": 6.388, "c": 13.025}, "sites": [["Sc", "2a", 0, 0, 0], ["Sc", "4j", 0.5, 0, 0.3735], ["Cu", "8l", 0, 0.3059, 0.3283], ["Si", "4h", 0, 0.1871, 0.5], ["Si", "4i", 0, 0, 0.2167]], "relaxed_in": "r²SCAN", "starting_structure": "a calculated one from the Materials Project"}, "values": {"resistivity_300K_microohm_cm": 17, "resistivity_by_axis_300K_microohm_cm": {"a": 12, "b": 16, "c": 29}, "resistivity_rise_300K_percent_per_K": 0.39, "resistivity_77K_microohm_cm": 1.9, "resistivity_of_8nm_wire_along_best_of_three_axes_300K_microohm_cm": 32, "current_weighted_mean_free_path_300K_nm": 18, "drude_lifetime_300K_fs": 29, "electronic_thermal_conductivity_by_wiedemann_franz_300K_W_per_m_K": 44, "plasma_energy_eV": 3.2, "plasma_energy_by_axis_eV": {"a": 3.8, "b": 3.2, "c": 2.4}, "root_mean_square_fermi_speed_1e6_m_per_s": 0.54, "states_of_both_spins_at_fermi_level_per_eV_per_atom": 0.2, "electron_phonon_coupling_lambda": 0.14, "transport_electron_phonon_coupling": 0.15, "phonon_energy_below_which_half_of_the_transport_coupling_lies_meV": 24, "phonon_energy_below_which_half_of_the_resistivity_at_77K_lies_meV": 16}, "ground_state": {"method": "r²SCAN", "program": "dft", "energy_above_hull_meV_per_atom": 0, "magnetic_order": "none"}, "notes_on_the_results": {"notes": ["In μΩ cm, the resistivity is 1207 times the transport coupling, λ_tr, over the square of the plasma energy in eV, times 0.91 for how fully 300 K excites the phonons, and times 0.99 for the rest: the current favours the states that scatter least, and the bands change within kT of the Fermi level. The rise with temperature and the value at 77 K are by Ziman's formula, which at 77 K lay 10 to 80% above the full Boltzmann equation in our tests.", "The wire is a square one along a, the best of three directions at right angles, whose walls scatter every electron diffusely. Wires in other directions may differ: in our two tests on cubic metals, they gave up to 7% more in NiAl, and about twice as much in ReO₃.", "The mean free path isn't scaled to the converged plasma energy, and its convergence with the mesh for the Fermi surface wasn't checked. With an eighth of the points on the mesh for the Fermi surface, the resistivity comes out 3% higher, and changes by up to 4% along single directions, and the wire's differs by 3%. The full mesh's density of states is within 3% of the converged one. The phonons' own mesh wasn't refined. The phonons were calculated directly at none of the wavevectors that would double the primitive cell, so an instability there could be missed."]}, "run_times": {"this_property": ["r²SCAN single point, 2 runs (11 atoms): 5 s (72 k-points) and 29 s (512 k-points) on 4 vCPUs.", "r²SCAN relaxation (11 atoms, 240 k-points, 3 steps): 21 s on 4 vCPUs (Intel Xeon 6975P-C).", "r²SCAN DFPT electron–phonon coupling with its ground state, Boltzmann resistivity and Eliashberg equations (11 atoms, 243 k-points, 9-point q-mesh, 4,608-point fine k- and q-mesh): 2.4 h on 60 vCPUs (Intel Xeon).", "Together these used 142 vCPU-hours."]}}